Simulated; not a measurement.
{"formula": "La4AsP2N", "space_group": "Cmcm", "property": "effective masses", "method": {"name": "r²SCAN+rVV10 without spin–orbit coupling or phonons, as the bare bands' conductivity masses, averaged over each edge's carriers at 300 K", "program": "The DFT code and BoltzTraP2 26.3.1", "known_error": "In our tests against HSE06 with spin–orbit coupling, r²SCAN's mean masses were 8% off for the electrons of 12 semiconductors and 13% off for the holes of nine, which were mostly too light."}, "notes": ["A carrier's mass is the harmonic mean over directions.", "The distance to the next band is the least at one k-point, among the states within 0.1 eV of the edge.", "Coordinates of k are in the reciprocal axes of the conventional cell."], "caution": "The crystal's structure or ground state is in some doubt; see the notes after the results.", "structure": {"cell": {"a": 4.225, "b": 14.045, "c": 14.672}, "sites": [["La", "4a", 0, 0, 0], ["La", "4c", 0, 0.4348, 0.25], ["La", "8f", 0, 0.2631, 0.6303], ["As", "4c", 0, 0.1109, 0.25], ["P", "8f", 0, 0.3676, 0.0524], ["N", "4c", 0, 0.843, 0.25]], "relaxed_in": "r²SCAN+rVV10", "starting_structure": "a calculated one from the Alexandria database"}, "values": {"electron_mass_mₑ": 0.33, "electron_masses_by_direction_mₑ": {"along a": 0.15, "along b": 0.53, "along c": 1.7}, "electron_density_of_states_mass_mₑ": 0.48, "effective_density_of_conduction_states_at_300_K_per_cm3": 8.2e+18, "conduction_bottom_at": "zone-boundary point k = (0, 1, 0)", "distance_to_the_next_conduction_band_eV": 0.03, "hole_mass_mₑ": 0.45, "hole_masses_by_direction_mₑ": {"along a": 0.21, "along b": 1.0, "along c": 1.2}, "hole_density_of_states_mass_mₑ": 0.57, "effective_density_of_valence_states_at_300_K_per_cm3": 1.1e+19, "valence_top_at": "Γ", "distance_to_the_next_valence_band_eV": 0.11}, "ground_state": {"method": "r²SCAN+rVV10", "program": "dft", "energy_above_hull_meV_per_atom": 115, "magnetic_order": "none"}, "notes_on_the_results": {"notes": ["The remaining notes are on the crystal's structure and ground state.", "In r²SCAN+rVV10, a gap as narrow as this crystal's is often half the real one, or less."]}, "run_times": {"this_property": ["r²SCAN+rVV10 single point with band energies, 6 runs (16 atoms, 80 k-points): from 15 s (bands at 40 k-points) to 48 s (bands at 320 k-points) on 16 vCPUs (AMD EPYC), summing to 3.4 min.", "BoltzTraP2, band interpolation and Boltzmann transport (16 atoms, 6 bands, 589 irreducible k-points): 21 s on 4 vCPUs (AMD EPYC).", "Together these used 56 vCPU-minutes."]}}